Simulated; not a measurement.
{"formula": "Rb2Pb3I8", "space_group": "C2/m", "property": "lattice thermal conductivity", "of": {"temperature_K": 300}, "method": {"name": "the phonons' Boltzmann equation by relaxation times, with three-phonon and isotope scattering, and wave-like tunnelling between branches, on forces from r²SCAN+rVV10", "program": "The DFT code and phono3py 4.13, with our own scripts for the force constants", "known_error": "In our tests near 300 K, some in PBEsol, crystals that were too anharmonic for this method or had imaginary modes came out at 0.3 to 4 times the measured value."}, "notes": ["The crystal is taken as perfectly ordered, and any mixing of its elements on one kind of site, as in a solid solution, would usually lower the conductivity, and greatly if their masses differ widely.", "An element's sites are numbered in the order in which the structure lists them.", "Wavevectors q are in the reciprocal axes of the conventional cell.", "The vibrations are calculated without spin–orbit coupling, which can shift them with such heavy atoms.", "The remaining notes are on the crystal's structure and ground state.", "Without spin–orbit coupling, the gap in r²SCAN+rVV10 of a halide of Tl or Pb is typically about 10% too narrow.", "With spin–orbit coupling a gap in r²SCAN+rVV10 is usually too narrow, so it needn't be nearer the real one than the gap without."], "caution": "Some of these results are doubtful; see the notes after them.", "values": {"conductivity_W_per_m_K": null}, "structure": {"cell": {"a": 17.655, "b": 9.214, "c": 8.102, "beta": 107.27}, "sites": [["Rb", "4i", 0.2566, 0, 0.83], ["Pb", "2a", 0, 0, 0], ["Pb", "4h", 0, 0.2577, 0.5], ["I", "4i", 0.112, 0, 0.398], ["I", "4i", 0.3834, 0, 0.554], ["I", "8j", 0.107, 0.2461, 0.8988]], "relaxed_in": "r²SCAN+rVV10", "starting_structure": "a calculated one from the Alexandria database"}, "ground_state": {"method": "r²SCAN+rVV10", "program": "dft", "energy_above_hull_meV_per_atom": 42, "magnetic_order": "none"}, "notes_on_the_results": {"notes": ["The conductivity isn't settled, since the fitted force constants give imaginary phonons, among them one of 5i cm⁻¹ at q = (1/2, 0, −1/12) (in the Brillouin zone of C2/m), moving the atoms mostly along b, with 55% of its kinetic energy on I (30% on I3 and 13% on I2), 34% on Pb (23% on Pb2 and 11% on Pb1) and 11% on Rb, which may be the fit's error or a real instability.", "With the imaginary modes simply left out, phono3py gives 0.30 W/(m K) at 300 K, as a mean over directions, with principal values from 0.28 to 0.34. That is by relaxation times and tunnelling, and without four-phonon scattering. It may be far off, and counts as no value. In our test in DFT, five real crystals with modes of up to 110i cm⁻¹ came out at 0.3 to 1.9 times their measured conductivities.", "A separate calculation of its harmonic spectrum, by frozen waves, found no imaginary mode at its own wavevectors."]}, "run_times": {"this_property": ["Drawing of randomly displaced supercells: 2 s on 4 vCPUs (AMD EPYC).", "r²SCAN+rVV10 single point, 104 runs: from 6 s (39 atoms, 4 k-points) to 62 s (65 atoms, 2 k-points) on 16 vCPUs, summing to 17 min.", "r²SCAN+rVV10 single point, 8 runs: from 11 s (52 atoms, 1 k-point) to 13 s (39 atoms, 2 k-points) on 4 vCPUs (AMD EPYC), summing to 98 s.", "r²SCAN DFPT permittivity and Born charges with their ground state (13 atoms, 24 k-points, further k-points of its own for the field's response): 62 s on 16 vCPUs (Intel Xeon).", "phono3py, harmonic phonons, after a fit of force constants to given forces (13 atoms, 630 q-points): 82 s on 16 vCPUs (AMD EPYC).", "phono3py, phonon Boltzmann transport by relaxation times with three-phonon scattering, after a fit of force constants to given forces (13 atoms, 630 q-points): 4.2 min on 16 vCPUs (AMD EPYC).", "Together these used 6.4 vCPU-hours."]}}